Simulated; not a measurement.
{"molecule": "Ir(thd)", "what": "The cross section and rate for the ionisation of (2,2,6,6-tetramethyl-3,5-heptanedionato)iridium by electrons, with its polarisability, in the gas", "formula": "C11H19IrO2", "ligands": {"thd": "2,2,6,6-tetramethyl-3,5-heptanedionato"}, "about": "Each species is calculated as one molecule in vacuum, in its lowest form found. Molecules are chosen to fill series, and some have never been made.", "series": ["The ions of M(thd), in the gas", "The ions of IrX, in the gas", "The ions of Ir(thd)(CO)ₙ, in the gas"], "method": {"structure": "The lowest form found of the neutral, a singlet, from starts that the learned potential OrbMol-v2 proposed. It was relaxed in ωB97X-D3(BJ), in PySCF.", "cross_section": "The binary-encounter-Bethe (BEB) model of Kim and Rudd (Phys. Rev. A 50, 3954), a formula with no fitted constant, on the binding and kinetic energies of Hartree–Fock orbitals from PySCF 2.15.1. Those are in def2-TZVP. The level with the largest share (97%) of the orbital that ωB97X-D3(BJ)'s ion lacks is moved to ωB97M-V's vertical ionisation energy, as is any that lies above that, and the others keep Hartree–Fock's energies, which are often too deep. The rates depend strongly on those levels, so they're rougher than the peak. It's the total over all the ions that a collision gives, but leaves out excitation followed by autoionisation. Orbitals of like energies are listed together. Atoms beyond Ne have that basis uncontracted, and SBKJC core potentials, after Huo and Kim (Chem. Phys. Lett. 319, 576). Ionisation from those cores is left out.", "on_G₀W₀'s_levels": "The same sum, on ωB97X-D3(BJ)'s orbitals in that basis, with their binding energies from PySCF's G₀W₀ (density-fitted, by analytic continuation), and with no level moved. Each estimates a band of the photoelectron spectrum, without spin–orbit coupling, though beyond about 20 eV a real band often breaks up into satellites. Levels that DFT puts deeper than 40 eV only keep DFT's energies, and are marked so. A level's make-up is Löwdin's, in the free atoms' orbitals.", "dipole_and_polarisability": "ωB97M-V without its VV10 term, in PySCF, with all electrons in x2c-TZVPPall and diffuse functions. The polarisability is the electronic part alone, from the dipole in small static fields."}, "checks_against_measurements": ["On 1 measured peak cross section of a transition metal's compound, BEB on Hartree–Fock's levels is off by 0.30 Å² (2.0%), but that is too few to judge. BEB on G₀W₀'s levels is off by 9.7%.", "The rates, and the cross sections away from the peak, aren't checked.", "On 23 measured first photoelectron bands of transition metals' compounds (mostly closed shells), G₀W₀ is off by a mean of 0.25 eV (2.6%) and at most 0.7 eV, which passes the limit of 5% that was set beforehand. Their deeper levels aren't checked.", "On 16 measured polarisabilities (of hydrides, halides, three metallocenes and OsO4), ωB97M-V is off by a mean of 0.31 Å³ (3.6%), which passes the limit of 6% that was set beforehand, as do its trends. It had no case like this one, so this counts as unchecked."], "vertical_ionisation_energy_eV": {"ωB97M-V": 6.6, "PBE0-D3(BJ)": 6.61, "r²SCAN-D4": 6.68, "B2GP-PLYP-D3(BJ)": 6.79}, "Hartree–Fock_orbitals_[binding_eV,kinetic_eV,electrons]": [[7.4, 44.4, 2, "moved to the ionisation energy"], [8.3, 56.5, 2], [8.5, 59.3, 2], [9.7, 39.3, 2], [9.7, 64.0, 2], [11.9, 47.8, 2], [12.8, 41.7, 4], [12.9, 35.7, 6], [14.0, 29.2, 4], [14.2, 35.0, 4], [14.5, 32.9, 4], [15.0, 38.9, 4], [15.7, 39.5, 2], [15.9, 34.0, 4], [16.1, 28.0, 2], [16.5, 29.1, 4], [16.8, 32.1, 2], [17.6, 35.3, 2], [18.6, 33.0, 2], [18.8, 51.6, 2], [20.0, 42.4, 2], [20.0, 50.5, 2], [22.3, 40.1, 2], [24.3, 46.1, 2], [25.4, 35.0, 8], [28.0, 42.5, 2], [30.2, 37.7, 4], [37.8, 70.6, 4], [64.5, 59.9, 6], [111.8, 45.5, 2], [306.0, 435.9, 22], [559.7, 794.4, 4]], "BEB_cross_section_Å²": {"8 eV": 0.396, "10 eV": 1.42, "12 eV": 2.85, "15 eV": 5.82, "20 eV": 13.1, "30 eV": 24.2, "50 eV": 33.9, "70 eV": 36.2, "100 eV": 35.6, "200 eV": 28.6, "500 eV": 17.0, "1000 eV": 10.4}, "its_peak": {"eV": 77, "Å²": 36.3}, "BEB_rate_coefficient_for_Maxwellian_electrons_m³_per_s": {"kT = 2 eV": {"value": 1.8e-15, "with_the_methods'_highest_and_lowest_ionisation_energies": [1.7e-15, 1.8e-15]}, "kT = 3 eV": {"value": 1e-14, "with_the_methods'_highest_and_lowest_ionisation_energies": [9.7e-15, 1e-14]}, "kT = 5 eV": {"value": 5.3e-14, "with_the_methods'_highest_and_lowest_ionisation_energies": [5.2e-14, 5.3e-14]}, "kT = 10 eV": {"value": 2.5e-13, "with_the_methods'_highest_and_lowest_ionisation_energies": [2.5e-13, 2.5e-13]}}, "on_G₀W₀'s_levels": {"G₀W₀_levels_[binding_eV,kinetic_eV,electrons,make-up]": [[6.6, 44.9, 2, "72% Ir 5d, 25% Ir 6s"], [6.9, 58.2, 2, "82% Ir 5d"], [7.0, 56.4, 2, "83% Ir 5d"], [7.8, 62.9, 2, "84% Ir 5d"], [9.1, 40.9, 2, "65% C 2p, 20% O 2p"], [10.7, 49.1, 2, "61% C 2p"], [11.3, 49.9, 2, "41% C 2p, 34% O 2p"], [11.9, 36.6, 8, "71% C 2p, 22% H 1s"], [13.1, 34.2, 6, "52% C 2p, 33% H 1s"], [13.2, 44.9, 2, "36% C 2p, 34% O 2p"], [13.3, 31.3, 4, "55% C 2p, 36% H 1s"], [13.8, 34.6, 4, "50% C 2p, 30% H 1s"], [14.2, 39.0, 2, "41% C 2p, 36% O 2p"], [14.6, 34.3, 4, "54% C 2p, 24% H 1s"], [15.1, 29.3, 6, "64% C 2p, 24% H 1s"], [15.2, 32.9, 2, "60% C 2p, 20% O 2p"], [15.9, 34.6, 2, "59% C 2p"], [16.7, 51.9, 2, "43% O 2p, 38% C 2p"], [16.8, 32.4, 2, "58% C 2p"], [17.7, 43.5, 2, "44% C 2p, 23% C 2s"], [17.7, 51.0, 2, "41% O 2p, 23% C 2p"], [19.6, 41.2, 2, "39% C 2p, 25% C 2s"], [21.0, 47.0, 2, "36% C 2p, 32% C 2s"], [22.4, 35.9, 8, "47% C 2s, 32% H 1s"], [23.7, 43.3, 2, "50% C 2s, 32% C 2p"], [25.8, 38.4, 4, "62% C 2s"], [31.8, 71.6, 4, "59% O 2s"], [57.6, 60.4, 4, "100% Ir 5p", "DFT's"], [58.6, 60.3, 2, "99% Ir 5p", "DFT's"], [101.0, 46.7, 2, "99% Ir 5s", "DFT's"], [280.0, 435.5, 22, "99% C 1s", "DFT's"], [523.9, 793.8, 4, "100% O 1s", "DFT's"]], "BEB_cross_section_Å²": {"8 eV": 0.857, "10 eV": 2.67, "12 eV": 4.59, "15 eV": 9.08, "20 eV": 18.2, "30 eV": 30.9, "50 eV": 41.0, "70 eV": 43.0, "100 eV": 41.7, "200 eV": 33.0, "500 eV": 19.4, "1000 eV": 11.8}, "its_peak": {"eV": 72, "Å²": 43.0}, "BEB_rate_coefficient_for_Maxwellian_electrons_m³_per_s": {"kT = 2 eV": 3.1e-15, "kT = 3 eV": 1.6e-14, "kT = 5 eV": 7.6e-14, "kT = 10 eV": 3.3e-13}, "agreement": "Its first level, at 6.61 eV, is 3% below ωB97M-V's vertical ionisation energy without its spin–orbit shift. Its peak is 19% above that on Hartree–Fock's levels, and its rate at kT = 3 eV is 57% above theirs."}, "in_ωB97M-V": {"dipole_moment_D": 2.2, "mean_polarisability_Å³": 28.3}, "atoms_in_ωB97X-D3(BJ)_Å": "Ir 0.000 0.000 0.000; C 1.576 -5.114 -0.019; C 1.837 -3.713 -0.587; C 1.686 -3.755 -2.120; C 3.267 -3.277 -0.215; C 0.868 -2.653 -0.045; O 1.081 -1.484 -0.536; C -0.133 -2.963 0.893; C -1.080 -2.106 1.481; C -2.113 -2.605 2.501; C -1.999 -4.108 2.786; C -1.896 -1.825 3.812; C -3.516 -2.304 1.941; O -1.185 -0.847 1.240; H 0.567 -5.476 -0.270; H 1.697 -5.141 1.075; H 2.302 -5.820 -0.452; H 1.896 -2.771 -2.564; H 0.664 -4.051 -2.406; H 2.389 -4.488 -2.545; H 3.392 -3.227 0.878; H 3.499 -2.287 -0.633; H 3.995 -4.003 -0.611; H -0.180 -3.999 1.205; H -2.767 -4.395 3.521; H -1.017 -4.371 3.209; H -2.163 -4.710 1.879; H -0.891 -2.017 4.221; H -2.639 -2.140 4.562; H -2.000 -0.743 3.649; H -3.685 -2.841 0.994; H -3.643 -1.228 1.753; H -4.284 -2.627 2.661", "run_times": ["ωB97X-D3(BJ) relaxations of a neutral species, with its vibrations, and its single points in four functionals and with spin–orbit coupling, and its ions at that structure, its Hartree–Fock orbitals and its dipole in small fields, in PySCF (33 atoms): 5,236 s on 16 vCPUs (Intel Xeon).", "ωB97X-D3(BJ) single points of a neutral and its cation, with the neutral's Hartree–Fock orbitals and G0W0 levels, in PySCF (33 atoms): 688 s on 32 vCPUs (AMD EPYC)."]}